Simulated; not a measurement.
{"formula": "Mg2Ru2In", "space_group": "Cmmm", "property": "electric field gradients and quadrupole couplings", "method": {"name": "r²SCAN", "program": "dft", "known_error": "In our tests on 74 crystals, none a known magnet or with a U, 83 quadrupole couplings lay typically 10% from the measured ones, but small ones can be far off, and in four salts with nearly degenerate d orbitals Fe's Mössbauer splittings were mostly 1.6 to 3 times too large."}, "notes": ["The gradients are for atoms at rest. Vzz is the tensor's principal value of largest size. A coupling is the size of eQVzz/h, for the isotope's tabulated quadrupole moment Q (Stone, IAEA, INDC(NDS)-0833, 2021).", "Spin–orbit coupling is left out, which can move the gradients at and beside In. In our tests it moved some heavy elements' by next to nothing, and Bi's in Bi₂Se₃ by over half.", "The gradients are those of the magnetic state, whose order, uneven filling of the orbitals or slight distortion can give a site a gradient or an asymmetry that the structure's symmetry forbids. Where it makes a site's atoms differ, the largest is given. An NQR line leaves out the hyperfine field of that order, which would split it."], "caution": "Some of these results are doubtful; see the notes after them.", "structure": {"cell": {"a": 2.902, "b": 13.73, "c": 4.576}, "sites": [["Mg", "4i", 0, 0.3466, 0], ["Ru", "4j", 0, 0.1733, 0.5], ["In", "2c", 0.5, 0, 0.5]], "relaxed_in": "r²SCAN", "starting_structure": "a calculated one from the Alexandria database"}, "values": {"sites": {"Mg": {"Vzz_1e21_V_per_m2": -2.87, "asymmetry": 0.85, "isotope": "25Mg", "quadrupole_coupling_size_MHz": 13.8, "highest_NQR_line_MHz": 3.75}, "Ru": {"Vzz_1e21_V_per_m2": 3.43, "asymmetry": 0.81, "isotope": "101Ru", "quadrupole_coupling_size_MHz": 38.2, "highest_NQR_line_MHz": 10.4}, "In": {"Vzz_1e21_V_per_m2": 26.7, "asymmetry": 0.78, "Vzz_axis": "along c", "isotope": "115In", "quadrupole_coupling_size_MHz": 499, "highest_NQR_line_MHz": 78.9}}}, "ground_state": {"method": "r²SCAN", "program": "dft", "energy_above_hull_meV_per_atom": 90, "magnetic_order": "antiferromagnetic"}, "notes_on_the_results": {"notes": ["By Löwdin's projections, In's p orbital along the axis of Vzz holds 0.70 electrons, and the two across it 0.92 each on average. These counts move charge from anions to cations, so they compare only between sites with like neighbours, and to about 0.03 electron. In our tests such counts followed large changes of a gradient, but not always those of about 10%.", "At Mg and Ru, a coarser mesh of k-points may change the gradient by up to a quarter, or by 0.04 × 10²¹ V/m² where it is small.", "Where the asymmetry is near 1, Vzz's sign and axis say little.", "The remaining notes are on the crystal's structure and ground state.", "Only some starts reach its moments, and DFT often gives such a metal moments that the real one lacks, so this one's may not be real."]}, "run_times": {"this_property": ["r²SCAN single point with electric field gradients, 2 runs (10 atoms, spin-polarised): 41 s (1,152 k-points) and 65 s (2,160 k-points) on 16 vCPUs (Intel Xeon).", "r²SCAN single point (10 atoms, 480 k-points, spin-polarised): 24 s on 16 vCPUs (Intel Xeon).", "Together these used 35 vCPU-minutes."]}}